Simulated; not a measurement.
{"film": "amorphous In–Zn oxide (In:Zn = 1:3)", "defect": "one H in an oxygen vacancy", "series": "Single H atoms in oxygen vacancies in amorphous In–Zn oxide (In:Zn = 1:3), from site to site", "method": "Plane-wave PAW DFT in our DFT code, at the one k-point (¼, ¼, ¼) and at the film's own fixed lattice. r²SCAN found the structures, with the middle of a smooth cutoff at 330 eV in the searches and then at 540 eV. HSE06, DD-PBE0 and HISS are single points at those structures, at 510 eV. DD-PBE0 has 1/ε∞ = 0.252 of exact exchange, by the film's calculated ε∞, and HISS is a double range-separated hybrid. An even number of electrons was relaxed without spin, and then tested for a lower magnetic state in r²SCAN, but in the hybrids only at saddles with a narrow gap. \"HSE06, relaxed\" is no single point, but has each structure converged again in HSE06. At each charge DFT relaxed starting structures about the site, and for a full shell that stayed there a learned potential proposed more. The lowest form at the site was taken, which needn't be the lowest in the cell. Where hops were searched, it then settled, step by step, into any lower minimum that it reaches with its electrons kept, either over less than 0.2 eV or, if that minimum is no hop away, by a way no higher than its lowest hop. Values are for the settled form unless they say otherwise. Only forms with the H on metal were searched, and a hydroxyl beside trapped electrons may lie lower. Further electrons count as the defect's if a metal within 4.2 Å of the H has a good share of them, so their trap may be a new bond beside it. Some starts at −1 moved metals or an O by 1 to 3 Å to make room for one, and how fast such a form arises is unknown. The learned potential followed up only the first round of those starts, and only where that gave a new or lower form. A formation energy has the Fermi level at the conduction edge, counts O from ½O₂ and H from ½H₂ at rest, and has Kumagai and Oba's correction for a charge's images. A level (q/q′) is the Fermi level at which those charges tie. Levels are counted from the same method's conduction edge in the perfect cell, with its atoms at rest, so a negative one is in the gap and a positive one in the band. That edge is at Γ, from a 2×2×2 mesh. Electrons that spread over more than a quarter of the atoms are the band's, and give no value. Atoms' shares and charges, lengths and harmonic wavenumbers are r²SCAN's. A free energy adds the ideal gas and three modes for each atom that comes or goes, and no other change in the film's vibrations or edges. To see whether the glass itself had relaxed, each full shell's form was undone, with any missing O put back in the best of up to 25 holes. A form one hop away wasn't, and may include such a gain. It's the end of one of the lowest few hops, and others may end lower. In, Ga and Zn count as bonded to O within 2.65, 2.35 and 2.5 Å, and to H within 2.45, 2.2 and 2.25. A bond to O is broken or made if it passes that by 0.15 Å on both sides. Coordinates are in Å from the O, the vacant site, the H or the middle of two H.", "film's_making": "The film is modelled by 7 cubic, periodic and stoichiometric cells of 153 atoms, with no surface and no hydrogen of their own. A learned potential cooled each from a melt, at 30 K/ps from 1,900 to 700 K, at no pressure. Most compositions were cooled more slowly, but those like this one then tend to crystallise. 3 more of this film's cells were dropped for beginning to crystallise. r²SCAN relaxed the cells to zero pressure, though a cube keeps a shear stress of about 1 GPa, and aged them: it put a vacancy (neutral, and +2) or a proton at each O, or a hydride beside each metal atom, relaxed, undid that and relaxed again, and kept any form that was over 0.04 eV lower with no O–O or metal–metal bond. A wider search can still find lower ones. A sputtered or ALD film isn't made so, and its structure may differ.", "known_errors": "At 34 sites r²SCAN's search was repeated with twice the effort and another seed. Of their 60 forms, 49 kept their energy within 0.05 eV. Seven came out lower, by up to 0.4 eV (about 30% of r²SCAN's gap), and four higher, by up to 0.75. Forms in five compositions were relaxed again in cells eight times as large, in r²SCAN at the lower cutoff and with no new search. Some bare vacancies then gave their electrons to the band, and fell by 0.4 to 1.5 eV (30% of r²SCAN's gap or more), so the small cell can hold forms that a film wouldn't. They were all three neutral ones whose filled level lay within 0.3 eV of the conduction edge, three of 13 from there to 0.7, and seven of nine at +1 within 0.6, but none of 13 deeper forms. With electrons kept at the defect, 39 levels moved by 0.05 eV (root mean square; 4% of that gap), and 81 formation energies by 0.06, but 20 others, in which more than five atoms move over 0.5 Å, by 0.18 (15%). At the same structures, 16 r²SCAN levels differed in VASP by 0.04 eV, and 40 formation energies by 0.07 (root mean squares; 3 and 5% of the gap). From each method's conduction edge, 29 levels lay on average 0.57 eV higher in r²SCAN than in the RPA with G₀W₀'s edge, and 0.40 higher in HSE06 (19 and 14% of G₀W₀'s gap). DD-PBE0's and HISS's differed from the RPA's by 2 and 5% of it (root mean squares), though their gaps are 17% wider. Those tests were made before starts that rearrange the film were added at −1. With about twice the starts, that form's energy then stayed within 0.05 eV at 11 of 16 sites, fell at two, by up to 0.7 eV (about half of r²SCAN's gap), and rose at three, by up to 0.5. In cells eight times as large, 20 forms with two electrons trapped beside one H were relaxed again too. Five of the nine whose filled level lay over r²SCAN's conduction edge or within 0.3 eV of it gave them to the band, but none of 11 deeper ones. With their electrons kept, their levels moved by 0.05 eV (root mean square; 3% of r²SCAN's gap). ", "lab_check": "We found no measured thermodynamic level or formation energy of this defect in an amorphous film, so those and their trends with composition are unchecked. In crystalline ZnO, r²SCAN makes H on an O site a shallow donor, as is observed. Five of hydrogen's harmonic wavenumbers in crystalline ZnO and In₂O₃ were 5.3% from measured ones in r²SCAN (root mean square, with the stretches' anharmonicity taken out), which just misses our bar of 5%. This defect's two were 8% low and 5% high. HSE06's gap of amorphous InGaZnO₄ is 21% under measured ones, and DD-PBE0's and HISS's are 8 to 9% over.", "cell": {"atoms": "In18 Zn54 O81", "side_Å": 12.46, "film's_density_g/cm³": 6.03}, "site": "cell 6, site 104 (Zn4), an O that was chosen at random, apart from its cell's others, but its defect then led to a lower form of the cell, in which it needn't be a typical one", "that_O_in_the_perfect_film": {"its_metals_(and_how_many_O_each_has)": "Zn at 1.97 Å (4 O), Zn at 1.98 Å (4 O), Zn at 1.98 Å (4 O), Zn at 2.05 Å (4 O)", "Bader_charge_e": -1.28, "electron's_potential_energy_over_the_mean_at_O_eV": -0.07, "atoms_within_3.5_Å_xyz": "O 0.00 0.00 0.00; Zn -1.52 0.27 -1.22; Zn 0.46 1.85 0.51; Zn -0.76 -0.91 1.58; Zn 1.41 -1.24 -0.82; O -1.86 -1.57 -1.72; O 2.17 -0.08 -2.07; O 2.52 1.66 0.54; O 0.85 -1.20 2.74; O 0.14 1.99 2.43; O -2.94 1.20 -0.23; O -2.19 0.14 2.44; O 0.94 -3.09 -0.65; O -1.32 -2.86 1.16; Zn 1.47 -2.65 1.50; O 2.88 -1.75 0.56; O -1.62 2.05 -2.24; Zn -0.99 -3.20 -0.83"}, "cell's_gap_eV": {"r²SCAN": 0.94, "HSE06": 2.07, "DD-PBE0": 2.77, "HISS": 2.96, "HSE06, relaxed": 2.11}, "calculated_static_permittivity_in_the_correction": 13.3, "charges": [{"charge": "+1", "starting_structures": "28", "hydrogen_is": "H on metal", "hydrogen": [{"nearest_O_Å": 2.898, "its_metals": "Zn at 1.75 Å (3 O), Zn at 1.78 Å (3 O), Zn at 2.18 Å (3 O)", "Bader_charge_e": -0.47}], "from_the_chosen_site_Å": 0.37, "film's_change": {"furthest_move": "Zn by 0.62 Å", "move_over_0.5_Å": "1 Zn"}, "atoms_within_3.5_Å_xyz": "H 0.00 0.00 0.00; Zn -1.28 0.03 -1.20; Zn 0.61 1.61 0.45; Zn -0.62 -1.27 1.66; O 0.31 1.66 2.36; O -2.75 0.94 -0.29; O -1.59 -1.79 -1.71; O 2.63 1.33 0.50; Zn 1.99 -1.90 -1.24; O -2.01 -0.15 2.38; O 1.08 -1.47 2.59; O 2.34 -0.38 -2.13; O -1.40 1.74 -2.29; O 0.10 3.24 -0.45; O -1.07 -3.14 1.09", "H's_wavenumbers_cm⁻¹": [1250, 882, 586], "formation_energy_eV": {"r²SCAN": 2.98, "HSE06": 3.04, "DD-PBE0": 3.35, "HISS": 3.66, "HSE06, relaxed": 3.05}, "of_which_the_images'_correction_in_r²SCAN_eV": 0.13, "a_lower_form_one_hop_away": {"hop": "from H on metal to a hydroxyl", "barrier_in_r²SCAN_eV": 1.09, "formation_energy_eV": {"r²SCAN": 2.32, "HSE06": 2.27, "DD-PBE0": 2.6, "HISS": 3.05, "HSE06, relaxed": 2.29}}, "to_add_for_a_free_energy_eV": {"for its O, against 0.2 bar of O₂": {"100 °C": -0.39}, "for its H, against 0.05 bar of H₂": {"100 °C": 0.28, "250 °C": 0.4}, "note": "Those two gases can't be in equilibrium together. In H₂, water sets a far lower potential for O, which wasn't calculated."}}, {"charge": "0", "starting_structures": "11, of which 7 gave electrons to the conduction band", "hydrogen_is": "H on metal", "hydrogen": [{"nearest_O_Å": 2.803, "its_metals": "Zn at 1.70 Å (2 O), Zn at 1.73 Å (3 O)", "Bader_charge_e": -0.44}], "trapped_electrons": {"of_the_highest_filled_level": "Zn with 3 O has 21% (and gains 0.39 e), Zn with 2 O has 14% (and gains 0.36 e), Zn with 3 O has 6% (and gains 0.10 e)", "closest_of_those_metals": "Zn–Zn at 2.67 Å, against 3.49 in the perfect film"}, "from_the_chosen_site_Å": 0.42, "film's_change": {"furthest_move": "Zn by 1.69 Å", "move_over_0.5_Å": "3 Zn, 1 O and 1 In", "bonds_broken": "1 In–O and 4 Zn–O", "bonds_made": "1 In–O and 3 Zn–O"}, "trapped_electrons'_Kohn–Sham_level_eV": {"r²SCAN": -0.36, "HSE06": -1.03, "DD-PBE0": -1.71, "HISS": -1.67, "HSE06, relaxed": -0.88}, "formation_energy_eV": {"r²SCAN": 4.65, "HSE06": 4.66, "DD-PBE0": 4.67, "HISS": 5.08, "HSE06, relaxed": 4.64}}, {"charge": "−1", "starting_structures": "112, of which 74 gave electrons to the conduction band, 2 went to another place or bonding and 1 trapped their charge elsewhere in the film", "hydrogen_is": "H on metal", "hydrogen": [{"nearest_O_Å": 2.733, "its_metals": "Zn at 1.65 Å (3 O), Zn at 1.80 Å (2 O)", "Bader_charge_e": -0.47}], "trapped_electrons": {"of_the_highest_filled_level": "Zn with 3 O has 18% (and gains 0.59 e), Zn with 2 O has 14% (and gains 0.47 e), Zn with 3 O has 8% (and gains 0.22 e)", "closest_of_those_metals": "Zn–Zn at 2.46 Å, against 3.49 in the perfect film"}, "from_the_chosen_site_Å": 0.65, "film's_change": {"furthest_move": "Zn by 1.75 Å", "move_over_0.5_Å": "2 Zn, 1 O and 1 In", "bonds_broken": "4 Zn–O", "bonds_made": "1 In–O and 3 Zn–O"}, "atoms_within_3.5_Å_xyz": "H 0.00 0.00 0.00; Zn -0.74 -0.37 1.43; Zn -1.10 0.79 -1.19; Zn 1.69 -0.96 -1.33; Zn 0.52 2.53 -0.05; O -1.78 -0.92 -1.85; O 0.89 -0.63 2.55; O -1.33 -2.29 0.97; Zn 1.53 -2.02 1.26; O 1.00 -2.61 -0.83; Zn -0.96 -2.58 -0.99; O 0.13 2.39 1.85; O 2.94 -1.13 0.27; O -2.15 0.70 2.24; O -2.61 1.79 -0.48; O 2.07 0.42 -2.42; Zn 0.58 1.94 -2.55; O 2.53 2.31 0.24", "H's_wavenumbers_cm⁻¹": [1480, 900, 622], "trapped_electrons'_Kohn–Sham_level_eV": {"r²SCAN": -0.14, "HSE06": -0.78, "DD-PBE0": -1.46, "HISS": -1.32, "HSE06, relaxed": -0.76}, "formation_energy_eV": {"r²SCAN": 4.7, "HSE06": 4.49, "DD-PBE0": 4.19, "HISS": 4.6, "HSE06, relaxed": 4.45}, "of_which_the_images'_correction_in_r²SCAN_eV": 0.05, "to_add_for_a_free_energy_eV": {"for its O, against 0.2 bar of O₂": {"100 °C": -0.39}, "for its H, against 0.05 bar of H₂": {"100 °C": 0.3}, "note": "Those two gases can't be in equilibrium together. In H₂, water sets a far lower potential for O, which wasn't calculated."}}], "level_(+1/−1)_from_the_conduction_edge_eV": {"r²SCAN": 0.86, "HSE06": 0.73, "DD-PBE0": 0.42, "HISS": 0.47, "HSE06, relaxed": 0.7}, "that_level_with_the_lower_forms_one_hop_away_eV": {"r²SCAN": 1.19, "HSE06": 1.11, "DD-PBE0": 0.8, "HISS": 0.77, "HSE06, relaxed": 1.08}, "stable_charge_at_the_conduction_edge,_before_any_hop": {"r²SCAN": "+1", "HSE06": "+1", "DD-PBE0": "+1", "HISS": "+1", "HSE06, relaxed": "+1"}, "those_methods_agree_on_it": true, "notes": ["Adding this defect and undoing it lowered the cell by 0.62 eV in r²SCAN, so the search began again from the lower cell, in which the chosen O may have moved, and all values are counted from that.", "At charge 0, in r²SCAN, the highest filled level lies over the conduction edge or within 0.6 eV of it, so in a larger cell the band may take its electrons.", "At charge −1, in r²SCAN, the highest filled level lies over the conduction edge or within 0.3 eV of it, so in a larger cell the band may take its electrons.", "At charge −1, a start in which the vacancy or its H went to another place or bonding lay 0.2 eV lower in the search.", "At charge −1, the film doesn't go back once the defect is undone, but in r²SCAN stays 0.19 eV over where it began."], "note_on_the_runs": "A run of rough relaxations has up to four, with the time of all and the steps of the longest.", "run_times": ["rough r²SCAN relaxations of a search, in our DFT code, 53 runs (153 atoms): 40 to 745 s each on 8 vCPUs (AMD EPYC, Intel Xeon).", "relaxations with a learned potential, and not DFT, 6 runs (153 atoms): 4 to 8 s each on one shared H100.", "rough r²SCAN relaxations of a search, in our DFT code, 105 runs (153 atoms): 88 to 1,739 s each on 4 vCPUs (AMD EPYC, AMD EPYC 9755, Intel Xeon).", "r²SCAN relaxation and single point, in our DFT code, 8 runs (153 atoms): 129 to 375 s each on 8 vCPUs (AMD EPYC, AMD EPYC 9755, Intel Xeon).", "single points in HSE06, DD-PBE0, HISS, with the search for lower states, in our DFT code, 3 runs (153 atoms): 35 to 114 s each on one H100.", "HSE06 relaxation and single point, in our DFT code, 3 runs (153 atoms): 24 to 41 s each on one H100.", "single points in HSE06, DD-PBE0, HISS, with the search for lower states, in our DFT code, 2 runs (153 atoms): 563 to 1,277 s each on 16 vCPUs (AMD EPYC, Intel Xeon).", "HSE06 relaxation and single point, in our DFT code, 2 runs (153 atoms): 375 to 397 s each on 16 vCPUs (AMD EPYC, Intel Xeon).", "r²SCAN force constants by finite differences, in our DFT code, 3 runs (153 atoms): 168 to 386 s each on 8 vCPUs (AMD EPYC, AMD EPYC 9755, Intel Xeon).", "the molecule O₂ in each method, in our DFT code (2 atoms): 72 s on one H200.", "the molecule H₂ in each method, in our DFT code (2 atoms): 55 s on one H200.", "single points in r²SCAN, HSE06, DD-PBE0, HISS, with the search for lower states, in our DFT code (153 atoms): 114 s on one H100.", "single points in HSE06, with the search for lower states, in our DFT code (153 atoms): 34 s on one H100."]}